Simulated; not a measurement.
{"title": "H* + H* → H₂(g), at neighbouring atoms of two dimers in one row (Ge–H and Ge–H) on Ge(001)-2×1, with one B atom as the first atom's partner in its dimer", "sort": "recombinative desorption", "process": "epitaxy on Ge from the vapour, or its doping, pretreatment or contamination", "equation": "H* + H* → H₂(g)", "surface": "Ge(001)-2×1, with one B atom as the first atom's partner in its dimer: rows of dimers, eight to a cell. It is clean but for the reacting site. The site is neighbouring atoms of two dimers in one row (Ge and Ge), which each bear H. In the equation, * marks a group on the surface.", "series": [{"series": "recombinative desorption, as the crystal changes (reaction: H* + H* → H₂(g); face: (001)-2×1; cover of the other sites: none; site: neighbouring atoms of two dimers in one row; a guest atom: with one B atom as the first atom's partner in its dimer)", "what_changes": "the crystal", "here": "Ge, at neighbouring atoms of two dimers in one row (Ge–H and Ge–H)"}, {"series": "recombinative desorption, as a guest atom changes (reaction: H* + H* → H₂(g); crystal: Ge; face: (001)-2×1; cover of the other sites: none; at neighbouring atoms of two dimers in one row (Ge–H and Ge–H))", "what_changes": "a guest atom", "here": "with one B atom as the first atom's partner in its dimer"}, {"series": "recombinative desorption, as the reaction changes (crystal: Ge; face: (001)-2×1; cover of the other sites: none; site: neighbouring atoms of two dimers in one row; a guest atom: with one B atom as the first atom's partner in its dimer)", "what_changes": "the reaction", "here": "H* + H* → H₂(g), at neighbouring atoms of two dimers in one row (Ge–H and Ge–H)"}, {"series": "recombinative desorption, as the cover of the other sites changes (reaction: H* + H* → H₂(g); crystal: Ge; face: (001)-2×1; a guest atom: with one B atom as the first atom's partner in its dimer; at neighbouring atoms of two dimers in one row (Ge–H and Ge–H))", "what_changes": "the cover of the other sites", "here": "none"}], "method": {"slab": "The slab has 7 atomic layers, and was built at the bulk's r²SCAN+rVV10 lattice constants. Its lowest two layers are held, as is the underside's ending of H. The top's reconstruction and cover were chosen, and weren't tested against others. For this record DFT relaxed all but the 64 held atoms of the slab's 146 (BGe₁₁₁H₃₄), in a periodic cell of 16.00 by 16.00 Å at 90° (2.56 nm²) that is 25 Å high.", "dft": "Plane-wave PAW DFT in our DFT code, with a cutoff of 510 eV (around which the plane waves fade out), the single k-point (0.25, 0.25), Gaussian smearing of 0.02 eV and a dipole correction. Each gas is one molecule in a box, at the same cutoff. Structures were converged on r²SCAN+rVV10's own forces, to 0.03 eV/Å unless a doubt says otherwise, by our optimiser, in which a learned potential only chooses the next point. Each energy is then a single point with a search for lower electronic states, magnetic ones included. The values in HSE06-D3(BJ), rev-vdW-DF2 and RPBE are such single points on r²SCAN+rVV10's structures, and not those methods' own minima or saddles. RPBE has no dispersion term, so can put a state that dispersion binds, as it does a large adsorbed molecule, far too high.", "search": "Paths were searched with the potential PET-MAD (PET-MAD-S 1.6, learned from r²SCAN without spin), with D3(BJ) added. From 1 choice of reacting atoms it relaxed 95 poses with the bonds half made, tried to climb from 1 of them to saddles, and drove the bonds from 10 other starts, and found 11 paths, repeats included. One of the lowest paths was then tried in DFT. Each saddle has a negative curvature in DFT, and was followed down on both sides. A lower path, or another reaction altogether, may exist.", "zero_point_terms": "They are harmonic, from the vibrations of 9 atoms at and around the reacting bonds, with all the others held. Each is for r²SCAN+rVV10's own states, and needn't suit a method whose value is between others.", "warnings": "The optimiser's points go through the program's interface for dynamics, which can warn of a trajectory's energy whenever the search jumps to an unrelated structure. A real change of electronic state at a given structure shows against its single point, and is then listed as a doubt."}, "known_errors": ["This sort of step missed our check against measurements. Against 6 measured barriers to the desorption of H₂ from Si, Ge and diamond, and of HCl and HBr from Ge, with zero-point terms added and the lowest of our mechanisms for each, r²SCAN+rVV10 was off by 0.33 eV on average (15% of their mean size), and too high in 4. On the same structures the error was 0.34 eV (15%) in HSE06-D3(BJ), 0.43 eV (19%) in rev-vdW-DF2, 0.49 eV (21%) in RPBE. Of 8 differences over 0.3 eV between those cases, r²SCAN+rVV10 had the right sign in 8, and was off by 0.63 eV (39%) on average. Most of the references rest on desorption peaks with an assumed prefactor, and are uncertain by about 15%. The largest misses, on diamond, are each for one mechanism. ", "In 94 random steps of this kind, a second search with two to four times the tries found a path more than 0.1 eV lower, or one with no barrier, in 6, where barriers averaged 1.0 eV. Six slower ones hadn't ended, and neither search can find a mechanism that wasn't among its routes.", "On our structures, mostly of non-metals, VASP's single points repeated 133 of r²SCAN+rVV10's barriers to 0.008 eV on average (1% of their mean size), and 159 reaction energies to 0.012 eV (1%). A finer k-mesh moved such values by under 0.01 eV on average (under 1%), and by 0.17 eV at most.", "Energies are electronic ones, extrapolated to no smearing, with no zero-point, thermal or entropy terms and no spin–orbit coupling. They hold for this slab and coverage, and the slab's size wasn't varied for this case."], "reacting_bonds": {"site_and_mechanism": "the two groups join and leave", "bonds_to_form": ["H145–H146"], "bonds_to_break": ["Ge11–H145", "Ge15–H146"]}, "outcome": "One saddle was found on the path.", "values": [{"quantity": "barrier", "definition": "The energy of the saddle less that of the surface before the step.", "eV": {"r²SCAN+rVV10": 1.59, "HSE06-D3(BJ)": 1.69, "rev-vdW-DF2": 1.3, "RPBE": 1.36}, "agreement": "The slab's 3 methods with dispersion span 0.39 eV, or 25% of r²SCAN+rVV10's value.", "zero_point_term_to_add_eV": {"r²SCAN+rVV10": -0.11}}, {"quantity": "reverse barrier", "definition": "The energy of the saddle less that of the path's end.", "eV": {"r²SCAN+rVV10": 0.53, "HSE06-D3(BJ)": 0.68, "rev-vdW-DF2": 0.67, "RPBE": 0.78}, "agreement": "The slab's 3 methods with dispersion span 0.15 eV, or 28% of r²SCAN+rVV10's value.", "zero_point_term_to_add_eV": {"r²SCAN+rVV10": -0.02}}, {"quantity": "reaction energy", "definition": "The energy of the products apart less that of the surface before the step. It's negative where the step releases energy. The surface after is the lowest of 3 relaxed forms.", "eV": {"r²SCAN+rVV10": 1.09, "HSE06-D3(BJ)": 1.08, "rev-vdW-DF2": 0.66, "RPBE": 0.56}, "agreement": "The slab's 3 methods with dispersion agree on the sign, and span 0.43 eV, or 39% of r²SCAN+rVV10's value. RPBE, without dispersion, has the same sign as r²SCAN+rVV10.", "zero_point_term_to_add_eV": {"r²SCAN+rVV10": -0.13}}, {"quantity": "reaction energy before anything leaves", "definition": "The energy of the path's end less that of the surface before the step.", "eV": {"r²SCAN+rVV10": 1.05, "HSE06-D3(BJ)": 1.01, "rev-vdW-DF2": 0.63, "RPBE": 0.58}, "agreement": "The slab's 3 methods with dispersion agree on the sign, and span 0.42 eV, or 40% of r²SCAN+rVV10's value. RPBE, without dispersion, has the same sign as r²SCAN+rVV10.", "zero_point_term_to_add_eV": {"r²SCAN+rVV10": -0.09}}, {"quantity": "desorption energy of what leaves", "definition": "The energy of the products apart less that of the path's end. It includes the surface's relaxation afterwards, and no barrier to it was searched for.", "eV": {"r²SCAN+rVV10": 0.03, "HSE06-D3(BJ)": 0.06, "rev-vdW-DF2": 0.03, "RPBE": -0.02}, "agreement": "The slab's 3 methods with dispersion agree on the sign, and span 0.03 eV.", "zero_point_term_to_add_eV": {"r²SCAN+rVV10": -0.04}}], "rate_constants": {"about": "log₁₀ of rates in s⁻¹ over one saddle at one site, by harmonic transition-state theory. Each takes its method's energies, and r²SCAN+rVV10's quantum vibrations of the atoms that the zero-point terms cover, with those under 50 cm⁻¹ raised to that. The spread is that of the methods with dispersion. It isn't the whole error, since tunnelling, other paths, anharmonic motion and the other atoms' entropy are left out. None is given where a barrier is too low for the theory, or from a molecule that the method binds by under 3kT. They haven't been checked against measurements, and aren't rates of growth or etching.", "tables": [{"of": "From the surface before the step over the saddle.", "rates": [{"celsius": 300, "log10_per_second": {"r²SCAN+rVV10": 0.2, "HSE06-D3(BJ)": -0.8, "rev-vdW-DF2": 2.7, "RPBE": 2.2}, "spread_in_decades": 3.5}, {"celsius": 400, "log10_per_second": {"r²SCAN+rVV10": 2.1, "HSE06-D3(BJ)": 1.3, "rev-vdW-DF2": 4.3, "RPBE": 3.8}, "spread_in_decades": 3.0}, {"celsius": 500, "log10_per_second": {"r²SCAN+rVV10": 3.6, "HSE06-D3(BJ)": 2.9, "rev-vdW-DF2": 5.5, "RPBE": 5.1}, "spread_in_decades": 2.6}]}]}, "states": {"about": "All of these are r²SCAN+rVV10's, unless a key names another method. An atom's number is its place in the cell, and a bonded neighbour is any atom within about 1.3 times the sum of the covalent radii, which at a saddle can be a mere contact. Energies count from the surface before the step, with any arriving gas far away. An imaginary wavenumber is from DFT's curvature along a direction that the optimiser's model gave, so its size is a lower limit. Stiff vibrations are the harmonic ones above 1300 cm⁻¹, of the atoms around the reacting bonds alone. Bader's charges are left out where their basins were doubtful, and on a slab with covalent bonds between like atoms, where their signs can mislead. Löwdin's are on another scale, and are too positive by the electrons that their orbitals miss, as their mean shows. Atoms' moments are Hirshfeld's. A slab's gap and edges are those of the whole thin slab at its k-points, surface states and underside included, so they aren't the material's own. Those points omit Γ, so they can overstate even the slab's gap, and serve only to compare states. Where a molecule has no bound empty level, its LUMO is a state of its box. The dipole is the whole cell's, and is positive where its positive end is on top.", "in_order": [{"state": "the surface before the step", "is": "a minimum", "energy_eV": 0.0, "lengths_Å": {"H145–H146": 4.04, "Ge11–H145": 1.54, "Ge15–H146": 1.54}, "stiff_vibrations_per_cm": [2045, 2052], "bonded_neighbours_Å": {"Ge11": "H145 1.54, B12 2.12, Ge27 2.46, Ge23 2.47", "Ge15": "H146 1.54, Ge27 2.45, Ge31 2.45, Ge16 2.51", "H145": "Ge11 1.54", "H146": "Ge15 1.54"}, "loewdin_charges_e": {"Ge11": 0.21, "Ge15": 0.11, "H145": -0.02, "H146": -0.02, "mean of all atoms": 0.03}, "moments_muB": {"cell": 1.0, "Ge16": 0.52}, "gap_eV": {"r²SCAN+rVV10": 0.62, "HSE06-D3(BJ)": 0.95}, "band_edges_from_the_vacuum_eV": {"r²SCAN+rVV10": {"highest_filled": -4.97, "lowest_empty": -4.35}, "HSE06-D3(BJ)": {"highest_filled": -5.05, "lowest_empty": -4.1}}, "dipole_e_Å": -0.05}, {"state": "the path's start", "is": "a minimum", "energy_eV": 0.0, "lengths_Å": {"H145–H146": 4.04, "Ge11–H145": 1.54, "Ge15–H146": 1.54}}, {"state": "the saddle", "is": "a saddle", "energy_eV": 1.59, "lengths_Å": {"H145–H146": 1.0, "Ge11–H145": 1.89, "Ge15–H146": 1.86}, "angles_deg": {"Ge11–H145–H146": 138, "Ge15–H146–H145": 130}, "imaginary_wavenumber_per_cm": 682, "bonded_neighbours_Å": {"Ge11": "H145 1.89, B12 2.12, Ge27 2.43, Ge23 2.53", "Ge15": "H146 1.86, Ge27 2.43, Ge16 2.52, Ge31 2.54", "H145": "H146 1.00, Ge11 1.89", "H146": "H145 1.00, Ge15 1.86"}, "loewdin_charges_e": {"Ge11": 0.15, "Ge15": 0.05, "H145": 0.01, "H146": 0.01, "mean of all atoms": 0.03}, "moments_muB": {"cell": 1.0, "Ge16": 0.52}, "gap_eV": {"r²SCAN+rVV10": 0.54, "HSE06-D3(BJ)": 0.87}, "dipole_e_Å": -0.07}, {"state": "the path's end", "is": "a minimum", "energy_eV": 1.05, "lengths_Å": {"H145–H146": 0.74, "Ge11–H145": 3.6, "Ge15–H146": 3.47}, "stiff_vibrations_per_cm": [4394], "bonded_neighbours_Å": {"Ge11": "B12 2.04, Ge23 2.45, Ge27 2.45", "Ge15": "Ge27 2.51, Ge16 2.52, Ge31 2.53", "H145": "H146 0.74", "H146": "H145 0.74"}, "loewdin_charges_e": {"Ge11": 0.21, "Ge15": -0.09, "H145": 0.04, "H146": 0.04, "mean of all atoms": 0.03}, "moments_muB": {"cell": 1.0, "Ge11": 0.33, "B12": 0.19}, "gap_eV": {"r²SCAN+rVV10": 0.48, "HSE06-D3(BJ)": 0.75}, "dipole_e_Å": -0.06}, {"state": "the surface after the step", "is": "a minimum", "bonded_neighbours_Å": {"Ge11": "B12 2.05, Ge23 2.45, Ge27 2.45", "Ge15": "Ge27 2.51, Ge16 2.52, Ge31 2.53"}, "loewdin_charges_e": {"Ge11": 0.2, "Ge15": -0.08, "mean of all atoms": 0.03}, "moments_muB": {"cell": 1.0, "Ge11": 0.34, "B12": 0.18}, "gap_eV": {"r²SCAN+rVV10": 0.49, "HSE06-D3(BJ)": 0.75}, "band_edges_from_the_vacuum_eV": {"r²SCAN+rVV10": {"highest_filled": -4.86, "lowest_empty": -4.37}, "HSE06-D3(BJ)": {"highest_filled": -4.89, "lowest_empty": -4.14}}, "dipole_e_Å": -0.07}, {"state": "the leaving gas", "is": "a molecule of H₂", "lengths_Å": {"H145–H146": 0.74}, "stiff_vibrations_per_cm": [4433], "bonded_neighbours_Å": {"H145": "H146 0.74", "H146": "H145 0.74"}, "loewdin_charges_e": {"H145": 0.04, "H146": 0.04, "mean of all atoms": 0.04}, "homo_lumo_gap_eV": {"r²SCAN+rVV10": 10.91, "HSE06-D3(BJ)": 11.48}}]}, "structures": {"about": "Positions in Å of the reacting groups and the atoms that hold them, with the vacuum along +z. The slab is periodic in its plane, so two bonded atoms may be printed a cell apart. The minima and saddles are r²SCAN+rVV10's.", "the path's start": "Ge11 9.03 7.98 15.20; B12 11.08 8.02 14.67; Ge15 8.77 11.97 15.33; Ge16 11.28 11.94 15.32; Ge23 8.13 5.94 14.13; Ge27 8.11 9.97 14.08; Ge31 8.08 13.97 14.08; H145 8.80 8.00 16.72; H146 8.21 11.99 16.76", "the saddle": "Ge11 9.01 8.13 15.17; B12 11.07 8.07 14.66; Ge15 8.79 11.73 15.36; Ge16 11.30 11.92 15.29; Ge23 8.11 5.96 14.24; Ge27 8.13 9.95 13.83; Ge31 8.05 13.88 14.23; H145 8.79 9.40 16.55; H146 8.67 10.38 16.64", "the path's end": "Ge11 9.04 8.00 14.96; B12 11.06 8.00 14.65; Ge15 8.58 12.00 15.74; Ge16 10.96 11.94 14.93; Ge23 8.11 5.88 14.13; Ge27 8.11 10.11 14.14; Ge31 8.08 13.87 14.12; H145 10.18 9.29 18.12; H146 9.87 9.96 18.23"}, "run_times": ["relaxations with the learned potential PET-MAD and D3(BJ) (146 atoms): 62 s on 8 vCPUs (AMD EPYC).", "a run of our DFT code that needed more memory, 10 runs (144 to 146 atoms): 385 to 1,237 s each on 16 vCPUs (AMD EPYC, Intel Xeon).", "r²SCAN+rVV10 relaxation in our DFT code, with the learned potential PET-MAD choosing the steps, 5 runs (144 to 146 atoms): 288 to 562 s each on 32 vCPUs (AMD EPYC).", "r²SCAN+rVV10 single point in our DFT code, with a search for lower electronic states, 9 runs (144 to 146 atoms): 404 to 701 s each on 16 vCPUs (AMD EPYC, Intel Xeon).", "r²SCAN+rVV10 relaxation in our DFT code, with the learned potential PET-MAD choosing the steps (146 atoms): 681 s on 16 vCPUs (Intel Xeon).", "search for the step's paths with the learned potential PET-MAD and D3(BJ) (146 atoms): 998 s on 16 vCPUs (AMD EPYC).", "r²SCAN+rVV10 search for saddles and their ends in our DFT code, with the learned potential PET-MAD choosing the steps (146 atoms): 2,878 s on 32 vCPUs (Intel Xeon).", "r²SCAN+rVV10 relaxation of a molecule in our DFT code, with the learned potential PET-MAD choosing the steps (2 atoms): 9 s on 8 vCPUs (AMD EPYC).", "r²SCAN+rVV10 single point of a molecule in our DFT code, with a search for lower electronic states (2 atoms): 12 s on 8 vCPUs (AMD EPYC).", "rev-vdW-DF2 single point of a molecule in our DFT code, with a search for lower electronic states (2 atoms): 22 s on 8 vCPUs (AMD EPYC).", "RPBE single point of a molecule in our DFT code, with a search for lower electronic states (2 atoms): 10 s on 8 vCPUs (AMD EPYC).", "HSE06-D3(BJ) single point of a molecule in our DFT code, with a search for lower electronic states (2 atoms): 20 s on 8 vCPUs (AMD EPYC).", "rev-vdW-DF2 single point in our DFT code, with a search for lower electronic states (146 atoms): 724 s on 16 vCPUs (Intel Xeon).", "RPBE single point in our DFT code, with a search for lower electronic states (146 atoms): 276 s on 16 vCPUs (Intel Xeon).", "HSE06-D3(BJ) single point in our DFT code, with a search for lower electronic states (146 atoms): 37 s on one H200.", "rev-vdW-DF2 single points on 3 structures in our DFT code, with a search for lower electronic states (146 atoms): 1,361 s on 16 vCPUs (AMD EPYC).", "RPBE single points on 3 structures in our DFT code, with a search for lower electronic states (146 atoms): 995 s on 16 vCPUs (AMD EPYC).", "HSE06-D3(BJ) single points on 3 structures in our DFT code, with a search for lower electronic states (146 atoms): 106 s on one H200.", "r²SCAN+rVV10 force constants by finite differences in our DFT code, 4 runs (144 to 146 atoms): 1,660 to 4,258 s each on 32 vCPUs (AMD EPYC, Intel Xeon).", "r²SCAN+rVV10 force constants by finite differences in our DFT code (2 atoms): 36 s on 8 vCPUs (AMD EPYC)."]}